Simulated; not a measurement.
{"formula": "Tl9GdSe6", "space_group": "I4/m", "property": "relaxed structure and formation energy", "method": {"name": "r²SCAN+rVV10", "program": "our DFT code"}, "notes": ["A learned potential took the relaxation's first steps, and DFT finished it. No distortion of lower symmetry was looked for, except any that an order of spins or orbitals brings, so the crystal may be unstable against one.", "The values with spin–orbit coupling rest on a further run, with no atom moved and the spins started along c. All the others leave it out. In our tests on six compounds, our DFT code and VASP differed by 0.01 eV per atom on average in the coupling's effect on the formation energy.", "The hull is built from a list of measured and predicted phases of these elements, in the same method. Most of those were relaxed by a learned potential and then loosely by DFT, which in a few left the potential's cell as it was.", "Without spin–orbit coupling, which lowers free atoms of Tl, Pb, Bi and Po, the cohesive energy is too high.", "A label such as Tl1 counts that element's sites, in the structure's order.", "Our list of phases has no other structure of this formula, so none was compared.", "Without spin–orbit coupling, a narrow gap in r²SCAN+rVV10 of a compound of Sb, Te, Hg or Tl can be too wide as well as too narrow.", "With spin–orbit coupling a gap in r²SCAN+rVV10 is usually too narrow, so it needn't be nearer the real one than the gap without.", "r²SCAN+rVV10 can choose the wrong magnetic order, or give one to a crystal that really has none."], "caution": "Some of these results are doubtful; see the notes after them.", "values": {"formation_energy_eV_per_atom": -0.701, "energy_above_hull_meV_per_atom": 11, "cohesive_energy_eV_per_atom": 3.31, "band_gap_eV": 0.68, "gap_is_direct": false, "least_direct_gap_eV": 1.03, "density_g_per_cm3": 8.95, "volume_Å3_per_atom": 28.66, "magnetic_order": "ferromagnetic", "kind_of_order_is_decided_in_this_method": false, "net_moment_μB_per_formula_unit": 7.0, "formation_energy_with_spin_orbit_eV_per_atom": -0.638, "band_gap_with_spin_orbit_eV": 0.52, "dimensions_of_bonding": 3, "is_polar": false, "nearest_neighbours_Å": {"Gd–Se": 2.89, "Tl–Se": 3.01}, "neighbours": {"Tl1": "6 Se (4 at 3.37 and 2 at 3.51 Å) [TlSe₆ octahedron]", "Tl2": "5 Se at 3.01 to 3.59 Å and 4 Tl (1 at 3.40, 2 at 3.49 and 1 at 3.58 Å)", "Gd": "6 Se (2 at 2.89 and 4 at 2.96 Å) [GdSe₆ octahedron]", "Se1": "1 Gd at 2.89 Å and 9 Tl (4 at 3.31, 1 at 3.51 and 4 at 3.59 Å)", "Se2": "1 Gd at 2.96 Å and 7 Tl at 3.01 to 3.47 Å"}, "shortest_distances_of_other_pairs_Å": {"Tl–Gd": 3.77}, "lowest_mixture_of_other_formulas": [{"formula": "Tl2Se", "space_group": "P3", "share_of_atoms": 0.75, "formation_energy_eV_per_atom": -0.424, "structure_is_by_analogy": true}, {"formula": "TlGdSe2", "space_group": "R-3m", "share_of_atoms": 0.25, "formation_energy_eV_per_atom": -1.573, "structure_is_from": "the Materials Project"}], "energy_above_that_mixture_meV_per_atom": 11}, "structure": {"cell": {"a": 8.461, "c": 12.811}, "sites": [["Tl", "2a", 0, 0, 0], ["Tl", "16i", 0.1469, 0.3476, 0.3436], ["Gd", "2b", 0, 0, 0.5], ["Se", "4e", 0, 0, 0.2741], ["Se", "8h", 0.1823, 0.3548, 0]], "relaxed_in": "r²SCAN+rVV10", "before_relaxation": {"source": "a calculated one, made by putting other elements into a structure from the Materials Project or the Crystallography Open Database and relaxing it with the learned potential PET-OMat", "space_group": "I4/m", "cell": {"a": 8.603, "c": 13.7}, "sites": [["Tl", "2a", 0, 0, 0], ["Tl", "16i", 0.1308, 0.3343, 0.3474], ["Gd", "2b", 0, 0, 0.5], ["Se", "4e", 0, 0, 0.2873], ["Se", "8h", 0.1901, 0.3519, 0]]}}, "notes_on_the_results": {"notes": ["Another state ties with parallel spins, which are shown by convention.", "Through its 6 Se, Tl1 shares faces with 8 Tl, and corners with 16 Tl (Tl–Se–Tl 106 to 131°) and 6 Gd. Through its 5 Se, Tl2 shares faces with 2 Tl and 1 Gd, edges with 7 Tl, and corners with 14 Tl (Tl–Se–Tl 61 to 154°) and 2 Gd. Through its 6 Se, Gd shares faces with 8 Tl, and corners with 22 Tl.", "The formation energy is relative to hcp Tl, ferromagnetic hcp Gd and trigonal Se.", "The magnetic order is undecided, since the lowest states are too close to rank with confidence. The spins lie 8.5 Å or more apart and hardly couple, so they would be paramagnetic at all but the lowest temperatures.", "The band gap is indirect, from Γ to a point near k = (0, 0, 0.4). At their nearest, the two edges' k-points lie 0.20 Å⁻¹ apart. Both edges of the gap belong to the minority spin. The least direct gap within one spin lies at a point near k = (0, 0, 0.18). Here k is in the reciprocal axes of the conventional cell."], "on_the_method": {"known_error": "On compounds with a large volume per atom in our tests, it missed measured formation enthalpies by 0.06 eV per atom and volumes by 1.7% on average. Its competing phases and elements may have used any of our builds. Put on one zero, their energies agreed within 0.13 meV per atom in nine of ten, but about one magnetic run in fifty ended in another state."}}, "run_times": {"relaxation_and_ground_state": ["The learned potential PET-OMat, first guess at the structure, which DFT may not use (16 atoms): 8 s on 4 vCPUs (AMD EPYC).", "Our DFT code, r²SCAN+rVV10 single point, 3 runs (16 atoms, spin-polarised): from 23 s (3×3×3 k-mesh, light settings) to 28 s (3×3×3 k-mesh) on 4 vCPUs (Intel Xeon), summing to 78 s.", "Our DFT code, r²SCAN+rVV10 single point, 5 runs (spin-polarised): from 11 s (16 atoms, 4×4×4 k-mesh, light settings) to 33 s (32 atoms, 32 k-points, light settings) on 16 vCPUs (Intel Xeon), summing to 91 s.", "Our DFT code, r²SCAN+rVV10 relaxation, 5 runs (spin-polarised): from 22 s (16 atoms, 3×3×3 k-mesh, 7 steps) to 1.8 min (32 atoms, 64 k-points, 2 steps) on 16 vCPUs (Intel Xeon), summing to 3.5 min.", "Our DFT code, r²SCAN+rVV10 single point with band energies, 6 runs (16 atoms, spin-polarised): from 15 s (3×3×3 k-mesh, bands at 10 k-points) to 43 s (128 k-points, bands at 63 k-points) on 16 vCPUs (Intel Xeon), summing to 2.3 min.", "Our DFT code, r²SCAN+rVV10+SOC single point with band energies, 2 runs (16 atoms, 3×3×3 k-mesh): 37 s (with a search for the band edges over many further k-points) and 38 s (bands at 10 k-points) on 16 vCPUs (Intel Xeon).", "Together these used 2.4 vCPU-hours."]}}